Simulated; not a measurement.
{"formula": "In(NH3)2F3", "space_group": "C2/m", "property": "refractive index and optical absorption", "method": {"name": "r²SCAN+rVV10 by independent particles, moved to HSE06's gap, without excitons, local fields, phonons or spin–orbit coupling", "program": "dft", "known_error": "In our tests on 54 crystals with direct gaps over 1.2 eV, it missed the refractive index measured below the gap by 3% on average, while Abbe numbers were about a quarter too high, and absorption near the edge was often only half the measured."}, "notes": ["Local fields would lower the index and the absorption most for light polarised perpendicular to its chains.", "The onsets rest on HSE06's gap, which is too narrow in such halides, and leave out excitons, which lower a real edge and so take back part of that error. In our tests on five, that gap lay from 1.5 eV under the measured edge of absorption to 0.3 above it.", "The remaining notes are on the crystal's structure and ground state.", "The gap in r²SCAN+rVV10 is typically 20 to 30% too narrow, by our tests."], "values": {"refractive_index_at_long_wavelengths": 1.5, "electronic_permittivity": 2.25, "refractive_index_at_589_nm": 1.51, "refractive_index_at_589_nm_by_polarisation": {"at 17° from c": 1.5, "along b": 1.5, "at 23° from a": 1.52}, "birefringence_at_long_wavelengths": 0.017, "birefringence_at_589_nm": 0.019, "abbe_number": 73, "onset_of_direct_absorption_at_1_per_μm_eV": 6.82, "onset_above_band_gap_eV": 0.63, "onset_of_direct_absorption_at_10_per_μm_eV": 7.68, "direct_absorption_at_589_nm_per_μm": 0, "efficiency_of_an_ideal_solar_cell_0.5_μm_thick_by_direct_absorption_percent": 0.0}, "structure": {"cell": {"a": 9.814, "b": 4.257, "c": 6.966, "beta": 130.63}, "sites": [["In", "2a", 0, 0, 0], ["N", "4i", 0.2928, 0, 0.3019], ["H", "4i", 0.3333, 0, 0.4784], ["H", "8j", 0.1506, 0.3059, 0.7098], ["F", "2b", 0, 0.5, 0], ["F", "4i", 0.0315, 0, 0.7329]], "relaxed_in": "r²SCAN+rVV10", "starting_structure": "a calculated one, made by putting other elements into a structure from the Materials Project or the Crystallography Open Database and relaxing it with the learned potential PET-OMat"}, "ground_state": {"method": "r²SCAN+rVV10", "program": "dft", "energy_above_hull_meV_per_atom": 0, "magnetic_order": "none"}, "notes_on_the_results": {"notes": ["Every transition is moved up by 1.26 eV, which makes the least direct gap 6.69 eV, as in HSE06. The band gap in HSE06 is 6.18 eV, and without phonons nothing is absorbed between the two.", "The transition across r²SCAN+rVV10's least direct gap, at Γ, is forbidden or nearly so: its Kane energy 2|p|²/m is under 0.01 eV. The first transition at that point whose mean Kane energy is 1 eV or more lies 0.14 eV higher.", "Some polarisation reaches 1 per μm at 6.72 eV, and at 7.40 eV all of them do, a spread of 0.67 eV. The first polarisation lies nearly perpendicular to the bc plane and the last along b, 90° apart.", "Up to 14 eV, the mean ε₂, smoothed by 0.1 eV, has peaks of 1.5 at 10.0 eV, 1.6 at 11.1 eV and 1.6 at 12.4 eV."]}, "run_times": {"this_property": ["HSE06 single point with band energies (12 atoms, 45 k-points, bands at 6 k-points): 5 s on 16 vCPUs (Intel Xeon).", "r²SCAN+rVV10 single point with independent-particle optics (12 atoms, 160 k-points, 80-point k-mesh for the optics, 54 bands, k·p interpolation between the k-points): 22 s on 4 vCPUs (Intel Xeon).", "r²SCAN+rVV10 single point with independent-particle optics (12 atoms, 160 k-points, 1 k-point for the optics, 20 empty bands): 10 s on 4 vCPUs (AMD EPYC).", "Together these used 3.5 vCPU-minutes."]}}